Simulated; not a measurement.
{"formula": "YPt4Ge12", "space_group": "Im-3", "property": "orbital make-up of the electronic states", "method": {"name": "r²SCAN, with Löwdin's projections of the states", "program": "our DFT code", "known_error": "In our tests on 61 crystals, our DFT code and VASP agreed within 0.05 eV on a centre and 1 point on a share nine times in ten, but another choice of orbitals often changes a share by 10 to 60% of itself, and typically moves a centre by 0.1 eV, or by 0.3 for an early metal's d and 0.7 for a metal's p."}, "notes": ["Our DFT code projects the states on free atoms' orbitals, made orthogonal by Löwdin's method, and our own script averages over energy, so counts and shares are approximate.", "A shell's centre is the mean energy of the middle 80% of its filled states, over all its element's atoms, and its marks are the means around their 10% and 90% points. Its count includes its share of the bonds, so a formally empty shell has one too.", "Energies are from the Fermi level, and states are counted down to −12 eV, or −17 for Y 4d, Ge 4s and Ge 4p. A shell may have gaps between its marks, so its centre is a mean and needn't be a level. Weight in a distant band can pull a mark far out, and the centre too.", "Densities of states are of both spins, and are converged to about 5%, except beside narrow peaks and in dips. Those at the Fermi level are averaged over about 0.1 eV, so beside a steep edge they take in its tail.", "The rest of the states lies in shells that aren't named, such as most elements' outer s, or in no orbital, as between the atoms. Most metals' empty p shells aren't projected on, so their neighbours' counts and shares take in part of that weight.", "The d shell of Y is wide enough to take in part of the neighbours' states, so its weight in the filled states and at the Fermi level can be too high.", "These states are calculated without spin–orbit coupling, which would split Pt 5d."], "values": {"filled_shells": {"Y 4d": {"electrons_per_atom": 1.9, "centre_eV": -2.66, "lower_mark_eV": -8.3, "upper_mark_eV": -0.4}, "Pt 5d": {"electrons_per_atom": 8.9, "centre_eV": -3.96, "lower_mark_eV": -6.1, "upper_mark_eV": -2.1}, "Ge 4s": {"electrons_per_atom": 1.5, "centre_eV": -8.29, "lower_mark_eV": -11.3, "upper_mark_eV": -2.7}, "Ge 4p": {"electrons_per_atom": 2.6, "centre_eV": -3.33, "lower_mark_eV": -8.3, "upper_mark_eV": -0.5}}, "states_at_the_fermi_level_per_eV_per_atom": 0.52, "mean_states_per_eV_per_atom_in_ranges_from_the_fermi_level": {"−1.5 to 0 eV": 0.53, "−0.3 to 0 eV": 0.48, "0 to 0.3 eV": 0.46, "0 to 1.5 eV": 0.2}, "shares_at_the_fermi_level_percent": {"Ge 4p": 77, "Pt 5d": 7, "Ge 4s": 6, "Y 4d": 6, "the rest": 5}, "states_at_the_fermi_level_per_eV_per_atom_of_its_element": {"Y 4d": 0.5, "Pt 5d": 0.15, "Ge 4s": 0.043, "Ge 4p": 0.57}}, "structure": {"cell": {"a": 8.632}, "sites": [["Y", "2a", 0, 0, 0], ["Pt", "8c", 0.25, 0.25, 0.25], ["Ge", "24g", 0, 0.1497, 0.3536]], "relaxed_in": "r²SCAN", "starting_structure": "a calculated one from the Alexandria database"}, "ground_state": {"method": "r²SCAN", "program": "our DFT code", "energy_above_hull_meV_per_atom": 57, "magnetic_order": "none"}, "notes_on_the_results": {"notes": ["Within 1.5 eV of the Fermi level the density of states, per eV and atom and averaged over about 0.1 eV, is highest (0.63) at −1.00 eV. Within 1.5 eV of the Fermi level it is lowest (0.007) at +1.25 eV."]}, "run_times": {"this_property": ["Our DFT code, r²SCAN single point with density of states (17 atoms, 6×6×6 k-mesh, 11×11×11 k-mesh for the density of states): 17 s on 16 vCPUs (AMD EPYC)."]}}